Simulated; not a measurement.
{"material": "Re(0001) on Pd₂Si(11−21) (Fe₂P structure)", "family": "metal films on silicides and a germanide", "design": {"metal": "Re(0001)", "substrate": "Pd2Si(11-21)"}, "interface": "Re(0001) on Pd₂Si(11−21) (Fe₂P structure)", "metal_structure": "hcp", "model": "A clean film on a clean face, at 0 K. It is strained to a common cell with at least six of its atoms to a layer, and never to a smaller one or a multiple of that, even where the two lattices match, so it usually meets the face at many different sites. The work of adhesion is the work to part them, or twice the metal's surface energy if that is less. The contact angle follows from it by the Young–Dupré equation.", "method": "r²SCAN+rVV10 with PAW at 450 eV, in the DFT code. The learned potential PET-MAD searched for the face's reconstruction and the film's placing, and DFT relaxed the lowest that it found, with the ceramic's lower half held and the film's outer layers rigid. There is no dipole correction. Each material's crystal and surface energy, and an insulator's band edges, were calculated once beforehand, and aren't among this design's timed runs.", "check_against_measurements": {"summary": "No measurement of wetting was found for these crystals, so the values are unchecked. On insulating oxides and halides, the same method's changes were 0.73 J/m² off, against 0.84 for predicting none.", "properties": {}}, "work_of_adhesion_J_per_m2": 3.93, "work_to_part_J_per_m2": 3.93, "work_to_part_before_sides_relax_J_per_m2": 4.34, "work_to_part_by_PET_MAD_J_per_m2": 3.63, "given_back_as_sides_relax_J_per_m2": {"film": 0.11, "ceramic": 0.3}, "contact_angle_degrees": 77, "metal_surface_energy_J_per_m2": 3.21, "ceramic_surface_energy_mean_of_both_faces_J_per_m2": 1.76, "first_layer_above_highest_ceramic_atom_angstrom": 2.01, "first_layer_to_nearest_ceramic_atom": {"Re–Si": {"least_angstrom": 2.39, "mean_angstrom": 2.79, "film_atoms": 8, "film_atoms_near_the_least": 4, "near_means_within_angstrom": 0.35}, "Re–Pd": {"least_angstrom": 2.71, "mean_angstrom": 2.81, "film_atoms": 8, "film_atoms_near_the_least": 8, "near_means_within_angstrom": 0.35}}, "in_the_top_angstrom_of_a_cell_of_the_bare_face": "3 Si and 6 Pd", "area_angstrom2": 53.1, "film_principal_strains": [0.0163, -0.0043], "angle_as_laid_between_film_shortest_in_plane_bond_and_face_shortest_repeat_degrees": 19.2, "k_mesh": [4, 4, 1], "crystals": ["Pd₂Si is indexed in P-62m, with a = 6.460 Å, c = 3.479 Å, as DFT relaxed it. It started from the Crystallography Open Database's entry 9017376, which PET-MAD relaxed first."], "structure_relaxed_by_PET_MAD": {"cell_angstrom": [[-1.195, 7.239, 0.0], [-7.337, 0.0, 0.0], [0.0, 0.0, 27.709]], "elements": ["Si", "Pd", "Pd", "Pd", "Pd", "Pd", "Pd", "Si", "Si", "Si", "Pd", "Pd", "Pd", "Pd", "Pd", "Pd", "Si", "Si", "Si", "Pd", "Pd", "Pd", "Pd", "Pd", "Pd", "Si", "Si", "Si", "Pd", "Pd", "Pd", "Pd", "Pd", "Pd", "Si", "Si", "Re", "Re", "Re", "Re", "Re", "Re", "Re", "Re", "Re", "Re", "Re", "Re", "Re", "Re", "Re", "Re", "Re", "Re", "Re", "Re", "Re", "Re", "Re", "Re", "Re", "Re", "Re", "Re", "Re", "Re", "Re", "Re"], "positions_angstrom": [[-2.716, 5.429, 5.525], [-1.208, 7.215, 5.5], [-5.595, 2.074, 5.972], [-5.034, 4.941, 5.963], [-2.824, 3.063, 5.966], [-2.591, 0.247, 6.527], [-7.85, 4.726, 6.533], [-0.731, 2.037, 6.469], [-6.381, 6.849, 6.421], [-4.485, 3.353, 7.716], [-2.925, 5.198, 7.933], [-7.305, 0.107, 8.315], [-6.812, 2.895, 8.343], [-4.584, 0.98, 8.31], [-2.254, 2.586, 8.727], [-5.613, 5.437, 8.727], [-3.669, 7.206, 8.978], [-0.825, 4.793, 8.978], [-6.191, 1.355, 10.147], [-4.579, 3.249, 10.201], [-2.801, 5.352, 10.741], [-1.164, 0.888, 10.746], [-7.474, 6.243, 10.728], [-7.261, 3.435, 11.114], [-3.969, 0.634, 11.103], [-5.231, 5.342, 11.212], [-2.411, 2.955, 11.217], [-1.63, 6.744, 13.368], [-6.348, 1.178, 12.671], [-4.446, 3.41, 13.08], [-3.965, 6.23, 13.183], [-1.745, 4.352, 13.184], [-6.619, 5.605, 13.249], [-1.949, 1.632, 13.255], [-6.898, 3.232, 13.603], [-4.237, 0.951, 13.602], [-3.974, 10.462, 15.542], [-1.757, 8.679, 15.564], [-6.558, 9.579, 15.527], [-4.327, 7.718, 15.65], [-2.341, 5.905, 15.561], [-8.76, 11.478, 15.649], [-7.038, 6.936, 15.564], [-6.114, 12.277, 15.544], [-5.534, 10.788, 17.702], [-3.372, 8.993, 17.734], [-8.126, 9.901, 17.71], [-5.986, 8.084, 17.709], [-3.872, 6.236, 17.758], [-2.956, 11.687, 17.758], [-1.268, 7.167, 17.691], [-7.656, 12.629, 17.734], [-3.954, 10.488, 19.984], [-1.821, 8.678, 19.984], [-6.556, 9.583, 19.984], [-4.423, 7.773, 19.984], [-2.29, 5.964, 19.984], [-8.689, 11.393, 19.984], [-7.025, 6.868, 19.984], [-6.087, 12.298, 19.984], [-5.532, 10.79, 22.209], [-3.4, 8.98, 22.209], [-8.135, 9.885, 22.209], [-6.002, 8.075, 22.209], [-3.869, 6.265, 22.209], [-2.93, 11.695, 22.209], [-1.266, 7.17, 22.209], [-7.666, 12.6, 22.209]]}, "structure_relaxed_by_DFT": {"cell_angstrom": [[-1.195, 7.239, 0.0], [-7.337, 0.0, 0.0], [0.0, 0.0, 27.709]], "elements": ["Si", "Pd", "Pd", "Pd", "Pd", "Pd", "Pd", "Si", "Si", "Si", "Pd", "Pd", "Pd", "Pd", "Pd", "Pd", "Si", "Si", "Si", "Pd", "Pd", "Pd", "Pd", "Pd", "Pd", "Si", "Si", "Si", "Pd", "Pd", "Pd", "Pd", "Pd", "Pd", "Si", "Si", "Re", "Re", "Re", "Re", "Re", "Re", "Re", "Re", "Re", "Re", "Re", "Re", "Re", "Re", "Re", "Re", "Re", "Re", "Re", "Re", "Re", "Re", "Re", "Re", "Re", "Re", "Re", "Re", "Re", "Re", "Re", "Re"], "positions_angstrom": [[-2.716, 5.429, 5.525], [-1.208, 7.215, 5.5], [-5.595, 2.074, 5.972], [-5.034, 4.941, 5.963], [-2.824, 3.063, 5.966], [-2.591, 0.247, 6.527], [-7.85, 4.726, 6.533], [-0.731, 2.037, 6.469], [-6.381, 6.849, 6.421], [-4.485, 3.353, 7.716], [-2.925, 5.198, 7.933], [-7.305, 0.107, 8.315], [-6.812, 2.895, 8.343], [-4.584, 0.98, 8.31], [-2.254, 2.586, 8.727], [-5.613, 5.437, 8.727], [-3.669, 7.206, 8.978], [-0.825, 4.793, 8.978], [-6.193, 1.349, 10.137], [-4.589, 3.23, 10.193], [-2.814, 5.35, 10.74], [-1.161, 0.887, 10.733], [-7.486, 6.244, 10.718], [-7.291, 3.444, 11.102], [-3.957, 0.588, 11.084], [-5.242, 5.316, 11.194], [-2.425, 2.952, 11.195], [-1.622, 6.753, 13.334], [-6.336, 1.192, 12.639], [-4.424, 3.427, 13.044], [-3.957, 6.216, 13.175], [-1.755, 4.357, 13.174], [-6.623, 5.617, 13.217], [-1.937, 1.629, 13.221], [-6.884, 3.258, 13.538], [-4.214, 0.96, 13.533], [-3.966, 10.446, 15.516], [-1.76, 8.666, 15.551], [-6.567, 9.563, 15.46], [-4.33, 7.719, 15.613], [-2.35, 5.888, 15.547], [-8.753, 11.472, 15.613], [-7.044, 6.924, 15.553], [-6.123, 12.275, 15.517], [-5.532, 10.785, 17.64], [-3.381, 8.989, 17.689], [-8.124, 9.896, 17.649], [-5.988, 8.083, 17.649], [-3.882, 6.247, 17.692], [-2.941, 11.674, 17.692], [-1.279, 7.152, 17.648], [-7.655, 12.615, 17.689], [-3.96, 10.477, 19.947], [-1.827, 8.667, 19.947], [-6.562, 9.572, 19.947], [-4.429, 7.762, 19.947], [-2.296, 5.952, 19.947], [-8.695, 11.382, 19.947], [-7.031, 6.857, 19.947], [-6.093, 12.287, 19.947], [-5.538, 10.778, 22.172], [-3.405, 8.969, 22.172], [-8.14, 9.874, 22.172], [-6.008, 8.064, 22.172], [-3.874, 6.254, 22.172], [-2.936, 11.683, 22.172], [-1.272, 7.159, 22.172], [-7.671, 12.588, 22.172]]}, "notes_on_the_results": {"warnings": ["The ceramic itself would cleave for less than the work of adhesion, at 3.51 J/m²."]}, "run_times": ["search of a film's placings with PET-MAD (68 atoms): 42 s on 16 vCPUs (AMD EPYC).", "r²SCAN+rVV10 relaxation of a slab, 5 runs (32 to 68 atoms): 37 to 223 s each on 16 vCPUs (AMD EPYC)."]}